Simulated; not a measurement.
{"series": "Knocking Al, kicked with any ligands of its own, off α-Al₂O₃, along the normal", "what_changes": "the face and its ending, and with them the slab", "about": "These values are gathered from the members' own records, and the series may have further members that aren't given here. A pair of members is compared in the methods that have both. The methods disagree on it if two put it in opposite orders, each by more than any stated margin, and it's otherwise too close to tell if one is within that margin. Signs are counted likewise. A percentage is null where the mean size is within the margin. Agreement between methods doesn't show that they're right.", "quantities": [{"quantity": "the least kick that takes it off, in eV", "methods_and_checks": ["Molecular dynamics in r²SCAN in VASP, on few k-points, with each threshold found to within 3%. Where surfaces are compared, each has one site, chosen for its few bonds to the host, and beside a foreign atom if any is. It needn't be the easiest site. A group's atoms all get the same velocity, and the threshold for a recoil of just one of them could be quite different. A sample was searched again in other functionals. Three thresholds in r²SCAN were checked against electron-beam damage. A threshold's largest part is the energy to free an atom, which was checked by 24 elements' cohesive energies, without zero-point or spin–orbit terms. In r²SCAN those are a mean of 0.36 eV (6%) off, and the differences between elements 0.51 eV (25%), of which 94% have the right sign. The three thresholds meet the marks that were set beforehand, and those differences miss theirs, of 20%. Neither check has a surface of this sort, so it's unchecked."], "members": [{"member": "bare α-Al₂O₃(0001): Al from atom 133, with 3 bonds to O", "note": "Its own record lists doubts.", "r²SCAN": 16.9}, {"member": "bare α-Al₂O₃(1-102): Al from atom 130, with 5 bonds to O", "note": "Its own record lists doubts.", "r²SCAN": 19.6}, {"member": "chlorinated α-Al₂O₃(0001), with 5.1 terminal Cl and 5.1 bridging OH per nm²: AlCl from atom 147, with 3 bonds to O", "note": "A weaker kick tears the group apart, so this doesn't show how strongly its leading atom is held. Its own record lists doubts.", "r²SCAN": 20.1}, {"member": "fluorinated α-Al₂O₃(0001), with 15.3 bridging F per nm²: Al from atom 98, with 6 bonds to F and O", "note": "AlF₃ leaves. Its own record lists doubts.", "r²SCAN": 6.21}, {"member": "fluorinated α-Al₂O₃(0001), with 5.1 terminal F and 5.1 bridging F per nm²: AlF from atom 140, with 3 bonds to F and O", "r²SCAN": 13.5}, {"member": "fluorinated α-Al₂O₃(1-102), with 8.2 terminal F and 8.2 bridging F per nm²: AlF from atom 140, with 5 bonds to F and O", "note": "Its own record lists doubts.", "r²SCAN": 15.2}, {"member": "hydroxylated α-Al₂O₃(0001), with 15.3 bridging OH per nm²: Al from atom 105, with 6 bonds to O", "note": "Al(OH)₃ leaves. Its own record lists doubts.", "r²SCAN": 7.83}, {"member": "hydroxylated α-Al₂O₃(0001), with 5.1 terminal OH and 5.1 bridging OH per nm²: Al(OH) from atom 154, with 3 bonds to O", "r²SCAN": 14.6}, {"member": "hydroxylated α-Al₂O₃(1-102), with 4.1 terminal OH and 4.1 bridging OH per nm²: Al(OH) from atom 150, with 5 bonds to O", "note": "Its own record lists doubts.", "r²SCAN": 20.7}]}, {"quantity": "the frozen removal energy, in eV", "methods_and_checks": ["In VASP, on few k-points. The energy to take the kicked atoms far away with every atom frozen, theirs and the slab's, as single points on the r²SCAN structure. The slab and the free atoms are each neutral, and each the lowest that a few starting spins led to. The other methods start from r²SCAN's electronic states, and only rVV10 has long-range dispersion. Nothing relaxes, so it's more than a desorption energy. It can't be measured."], "members": [{"member": "bare α-Al₂O₃(0001): Al from atom 133, with 3 bonds to O", "note": "Its own record lists doubts.", "r²SCAN": 14.37, "r²SCAN+rVV10": 14.54, "PBEsol": 14.7, "RPBE": 13.05, "HSE06": 14.15}, {"member": "bare α-Al₂O₃(1-102): Al from atom 130, with 5 bonds to O", "note": "Its own record lists doubts.", "r²SCAN": 15.87, "r²SCAN+rVV10": 16.04, "PBEsol": 15.67, "RPBE": 14.09, "HSE06": 16.03}, {"member": "chlorinated α-Al₂O₃(0001), with 5.1 terminal Cl and 5.1 bridging OH per nm²: AlCl from atom 147, with 3 bonds to O", "note": "Its own record lists doubts.", "r²SCAN": 10.96, "r²SCAN+rVV10": 11.25, "PBEsol": 10.71, "RPBE": 9.44, "HSE06": 10.68}, {"member": "fluorinated α-Al₂O₃(0001), with 15.3 bridging F per nm²: Al from atom 98, with 6 bonds to F and O", "note": "Its own record lists doubts.", "r²SCAN": 19.0, "r²SCAN+rVV10": 19.16, "PBEsol": 18.35, "RPBE": 16.65, "HSE06": 19.45}, {"member": "fluorinated α-Al₂O₃(0001), with 5.1 terminal F and 5.1 bridging F per nm²: AlF from atom 140, with 3 bonds to F and O", "r²SCAN": 10.71, "r²SCAN+rVV10": 10.91, "PBEsol": 10.6, "RPBE": 9.42, "HSE06": 10.39}, {"member": "fluorinated α-Al₂O₃(1-102), with 8.2 terminal F and 8.2 bridging F per nm²: AlF from atom 140, with 5 bonds to F and O", "note": "Its own record lists doubts.", "r²SCAN": 11.06, "r²SCAN+rVV10": 11.31, "PBEsol": 10.37, "RPBE": 9.05, "HSE06": 11.24}, {"member": "hydroxylated α-Al₂O₃(0001), with 15.3 bridging OH per nm²: Al from atom 105, with 6 bonds to O", "note": "Its own record lists doubts.", "r²SCAN": 17.38, "r²SCAN+rVV10": 17.55, "PBEsol": 16.84, "RPBE": 15.16, "HSE06": 17.85}, {"member": "hydroxylated α-Al₂O₃(0001), with 5.1 terminal OH and 5.1 bridging OH per nm²: Al(OH) from atom 154, with 3 bonds to O", "r²SCAN": 11.07, "r²SCAN+rVV10": 11.31, "PBEsol": 10.83, "RPBE": 9.58, "HSE06": 10.84}, {"member": "hydroxylated α-Al₂O₃(1-102), with 4.1 terminal OH and 4.1 bridging OH per nm²: Al(OH) from atom 150, with 5 bonds to O", "note": "Its own record lists doubts.", "r²SCAN": 12.46, "r²SCAN+rVV10": 12.73, "PBEsol": 12.0, "RPBE": 10.49, "HSE06": 12.54}], "agreement": {"margin": 0.1, "all methods": {"on_each_member's_sign": {"agree": 9, "disagree": 0}, "on_each_pair's_order": {"agree": 31, "disagree": 3, "too_close_to_tell": 2}}, "r²SCAN+rVV10 against r²SCAN": {"on_each_member's_sign": {"agree": 9, "disagree": 0}, "on_each_pair's_order": {"agree": 33, "disagree": 0, "too_close_to_tell": 3}, "mean_difference": 0.213, "mean_absolute_difference_as_percent_of_the_mean_size": 1.6, "mean_absolute_difference_in_changes_between_members_as_percent_of_their_mean_size": 1.6}, "PBEsol against r²SCAN": {"on_each_member's_sign": {"agree": 9, "disagree": 0}, "on_each_pair's_order": {"agree": 33, "disagree": 1, "too_close_to_tell": 2}, "mean_difference": -0.312, "mean_absolute_difference_as_percent_of_the_mean_size": 2.8, "mean_absolute_difference_in_changes_between_members_as_percent_of_their_mean_size": 10.1}, "RPBE against r²SCAN": {"on_each_member's_sign": {"agree": 9, "disagree": 0}, "on_each_pair's_order": {"agree": 32, "disagree": 1, "too_close_to_tell": 3}, "mean_difference": -1.77, "mean_absolute_difference_as_percent_of_the_mean_size": 13.0, "mean_absolute_difference_in_changes_between_members_as_percent_of_their_mean_size": 12.9}, "HSE06 against r²SCAN": {"on_each_member's_sign": {"agree": 9, "disagree": 0}, "on_each_pair's_order": {"agree": 34, "disagree": 0, "too_close_to_tell": 2}, "mean_difference": 0.0322, "mean_absolute_difference_as_percent_of_the_mean_size": 1.9, "mean_absolute_difference_in_changes_between_members_as_percent_of_their_mean_size": 10.0}}}]}